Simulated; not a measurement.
{"formula": "Y6ScAl2", "space_group": "C2/m", "property": "magnetic moments under pressure", "method": {"name": "r²SCAN, from cells of slightly less and more volume with the shape and atoms relaxed, at 0 K", "program": "dft", "known_error": "In our tests of r²SCAN on three strongly magnetic metals, the net moment's fall with pressure was within 12% of the measured one in two of them, but three times too small in YFe₂, and in 29 crystals whose d ln m/d ln V was 1 or more, another meta-GGA found no magnetic order in half, and typically differed by a factor of two in the rest."}, "caution": "The crystal's structure or ground state is in some doubt; see the notes after the results.", "values": {"log_moment_slope_with_log_volume": -0.23, "hydrostatic_bulk_modulus_GPa": 49.2}, "structure": {"cell": {"a": 12.497, "b": 3.626, "c": 11.691, "beta": 107.87}, "sites": [["Y", "4i", 0.0296, 0, 0.3293], ["Y", "4i", 0.3103, 0, 0.4021], ["Y", "4i", 0.3224, 0, 0.119], ["Sc", "2a", 0, 0, 0], ["Al", "4i", 0.3549, 0, 0.8165]], "relaxed_in": "r²SCAN", "starting_structure": "a calculated one from the Alexandria database"}, "ground_state": {"method": "r²SCAN", "program": "dft", "energy_above_hull_meV_per_atom": 58, "magnetic_order": "antiferromagnetic", "kind_of_order_is_decided_in_this_method": false}, "notes_on_the_results": {"notes": ["With 2% less and more volume (steps of 0.02 in ln V), and the shape and atoms relaxed, in the same magnetic order, the pressure changes by +1.02 and −0.95 GPa, which is a bulk modulus of 49.2 GPa. Each 1% of volume changes a by 0.36%, b by 0.29% and c by 0.35%, and the angles too.", "The integral of the spin density's size, which is 0.32 μB per atom, changes by +0.33% when squeezed and by −0.60% when stretched, so d ln m/d ln V is −0.23.", "The remaining notes are on the crystal's structure and ground state.", "The magnetic order is undecided, since the lowest states are too close to rank with confidence. DFT often gives a metal weak moments that the real one lacks, so this one's may not be real."]}, "run_times": {"this_property": ["r²SCAN relaxation in a fixed cell, 7 runs (18 atoms, 216 k-points, spin-polarised): from 62 s (1 step) to 7.6 min (4 steps) on 16 vCPUs, summing to 23 min."]}}